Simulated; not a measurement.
{"property": "adsorption energy", "adsorbate": "Si(OEt)4", "adsorbate_name": "tetraethoxysilane", "adsorbate_formula": "C8H20O4Si", "surface": "θ-TaN(0001), with a full layer of NH in the places of the next N", "series": ["Adsorption of the compounds SiX4 on θ-TaN(0001), with a full layer of NH in the places of the next N, changing the ligands", "Adsorption of Si(OEt)4 on NHx-ended nitrides, changing the nitride"], "definition": "The energy of the slab with one adsorbate, less those of the relaxed clean slab and the free adsorbate, so that a negative one means binding. It has no zero-point, thermal or spin–orbit term.", "method": "Plane-wave PAW DFT, with a dipole correction and Gaussian smearing of 0.2 eV, extrapolated to none. r²SCAN+rVV10 relaxed the slabs at a cutoff of 570 eV with a shifted 2×2 mesh, and their energies are single points with a shifted 3×3 mesh. rev-vdW-DF2 and vdW-DF2 each relaxed the lowest structure and its references again, with no search of its own (so a looser form may be lower in it) and with the slab scaled to its own lattice, at 510 eV (570 for vdW-DF2). The free adsorbate is in a box, at Γ with 0.01 eV of smearing, relaxed from a conformer that the learned potential OrbMol chose. The DFT code's cutoffs are the middle of a smooth edge, and its single points have its search for lower electronic states. The slab's runs have no spin.", "slab": "The slab was cut from the bulk crystal, with 7 atomic layers, and Ta outermost on both sides. The lowest 3 are held at the bulk's places. Its cell has 48 Ta, 48 N and 12 H, and one adsorbate on one side, which is 1.12 per nm².", "search": "The learned potential PET-MAD with D3 and another learned potential proposed poses from 240 starts and 48 further moves. DFT took a few steps in 10 trials, and went on to relax 4. The search was for the whole molecule, and didn't look for its reactions, whose products may lie much lower. Starts were put in contact, so a barrier may lie between the gas and a structure here.", "known_errors": "This sort of face wasn't checked against measurements. On others r²SCAN+rVV10 mostly bound small adsorbates too strongly, with mean errors of 23% for atoms, radicals and CO on bare metals, 31% for other molecules there and 41% on bare conducting compounds. Against the RPA on its own structures, on Cu, Ru, Mo and TiN, r²SCAN+rVV10 bound molecules more strongly by 0.42 eV on average (44%, in 38 cases), and atoms and radicals by 0.45 eV (12%, in 17). rev-vdW-DF2 did so by 21% and 13%. In 70 random cases, two searches that were at least as thorough as this one differed by over 0.05 eV in five (by up to 1.2 eV, or about 50%), and in a sixth only one of them found a minimum with the molecule whole. So a lower structure is missed in a few per cent or more. In 25 cases, 1.3 to 2 times the area moved the energy by 0.02 eV on average (1%), and 0.19 at most. On ten metallic faces two more held layers moved CO's and O's energies by 0.06 eV on average (2%), and by 0.13 at most.", "notes": ["θ-TaN has the structure of WC, and isn't the usual hexagonal phase, ε. Barrier films are mostly cubic or amorphous. The full, ordered layer is an idealised ending."], "adsorption_energy_eV": {"r²SCAN+rVV10": -0.96, "rev-vdW-DF2": -0.81, "vdW-DF2": -0.87}, "agreement": "The 3 functionals agree on the sign. They span 0.15 eV, or 16% of r²SCAN+rVV10's value.", "log10_of_the_desorption_rate_per_s": {"about": "Only an estimate, which takes the binding energy for the barrier. Its prefactor of 1e16 per second is assumed, and could be off by two or three powers of ten. Each 0.1 eV of error in the energy is about another, and r²SCAN+rVV10 mostly binds too strongly, so the true rate is probably higher, and may lie outside the range. A reaction may come first.", "150 °C": {"r²SCAN+rVV10": 5, "range_over_the_functionals": [5, 6]}, "300 °C": {"r²SCAN+rVV10": 8, "range_over_the_functionals": [8, 9]}}, "in_r²SCAN+rVV10": {"geometry": {"about": "A bond here is a distance within 0.4 Å of the sum of two covalent radii, or 0.3 Å with H.", "binding": "No atom of it is within bonding distance of the surface, and it has no ordinary hydrogen bond.", "pair_that_comes_nearest_to_a_bond_ang": {"adsorbate H to surface H": 2.05}, "height_of_its_lowest_O_over_the_outermost_N_ang": 3.04, "largest_move_in_the_slab_but_for_H_ang": {"Ta": 0.01}, "shortest_distance_to_its_periodic_images_ang": 2.37}, "parts_of_the_energy_eV": {"straining_the_slab": 0.03, "straining_the_adsorbate": 0.03, "between_its_periodic_images_without_the_slab": -0.06, "joining_the_two_in_those_shapes": -0.96}, "rVV10's_term_within_the_whole_eV": -0.73, "bader_charges_e": {"net_on_the_adsorbate's_atoms": -0.02}, "dipole_of_the_free_adsorbate_debye": 0.01, "work_function_clean_and_covered_eV": [2.97, 2.75], "other_relaxed_structures": [{"binding": "No atom of it is within bonding distance of the surface. It accepts 1 hydrogen bond.", "energy_from_the_same_zero_eV": -0.94}], "structure": {"about": "In Å, from the slab's nearest atom, with z along the outward normal.", "cell_ang": [[10.15, 0.0, 0.0], [-5.075, 8.79, 0.0], [0.0, 0.0, 35.0]], "adsorbate": ["Si 1.16 2.41 3.08", "C -0.61 2.72 5.85", "C 0.90 2.70 5.75", "O 1.37 3.18 4.49", "H -1.05 2.04 5.11", "H -0.99 3.72 5.66", "H -0.93 2.40 6.84", "H 1.29 1.69 5.92", "H 1.34 3.36 6.51", "C -0.21 -0.79 2.41", "C 1.20 -0.22 2.41", "O 1.32 0.82 3.38", "H -0.29 -1.60 1.67", "H -0.46 -1.18 3.39", "H -0.93 -0.02 2.14", "H 1.92 -0.99 2.68", "H 1.47 0.15 1.42", "C -2.40 3.80 2.43", "C -0.90 3.93 2.26", "O -0.30 2.64 2.41", "H -2.80 3.10 1.70", "H -2.64 3.43 3.43", "H -2.89 4.77 2.29", "H -0.66 4.32 1.26", "H -0.49 4.62 3.01", "C 4.37 1.82 2.35", "C 3.65 3.16 2.35", "O 2.26 3.01 2.04", "H 4.24 1.33 1.39", "H 5.43 1.97 2.53", "H 3.98 1.17 3.14", "H 3.75 3.66 3.32", "H 4.06 3.82 1.58"], "nearest_atoms_of_the_slab": ["H 0.00 0.00 0.00", "H 0.11 2.82 0.00", "H 0.11 5.86 0.01", "H 5.18 2.88 0.01", "H -2.50 4.37 0.00", "H 5.17 -0.07 0.01", "H 2.56 1.54 0.01", "H 0.07 -2.99 0.01", "H 2.52 4.30 0.00", "H -2.44 1.41 0.01", "H 2.62 -1.51 0.02", "H -2.47 -1.51 0.01", "N 0.07 2.88 -1.01", "N 0.06 -0.04 -1.01", "N 0.07 5.82 -1.00", "N 5.14 -0.05 -1.00", "N 2.59 1.43 -1.00", "N -2.48 4.35 -1.00", "N 5.14 2.89 -1.00", "N 2.60 4.35 -1.01", "N 0.07 -2.98 -1.00", "N 2.60 -1.51 -1.00", "N -2.47 1.42 -1.00", "N -2.47 -1.51 -1.00", "Ta -0.78 4.35 -2.23", "Ta 4.29 1.42 -2.23", "Ta 1.75 -0.05 -2.23", "Ta 4.29 4.35 -2.23"]}}, "as_the_other_functionals_relaxed_it": {"rev-vdW-DF2": {"lattice_longer_by_percent": 0.3, "distance_from_its_H_to_H_ang": 2.08}, "vdW-DF2": {"lattice_longer_by_percent": 2.7, "distance_from_its_H_to_H_ang": 2.15}}, "orbital_levels_from_the_vacuum_eV": {"about": "An empty level within 1.2 eV of the vacuum is left out.", "r²SCAN+rVV10": {"free_adsorbate": {"highest_filled": -6.66}}}, "runs_below": "They are those on the slab with its adsorbate, and any that ran out of memory. The references' had like inputs, and are left out with their warnings. The first steps were stopped after six on purpose, which the DFT code can call a failure.", "run_times": ["run in the DFT code that needed more memory, 3 runs: 47 to 1,503 s each on 8 vCPUs (AMD EPYC, Intel Xeon).", "relaxations with a learned potential, and not DFT (141 atoms): 42 s on one shared H100.", "search for poses with the learned potential PET-MAD-S 1.6.0 and D3 (141 atoms): 1,581 s on 16 vCPUs (Intel Xeon).", "r²SCAN+rVV10 first steps from several poses in the DFT code, 3 runs (141 atoms): 1,548 to 1,858 s each on 8 vCPUs (AMD EPYC, Intel Xeon).", "r²SCAN+rVV10 relaxation, 3 runs (141 atoms): 492 to 922 s each on 8 vCPUs (AMD EPYC, Intel Xeon).", "r²SCAN+rVV10 single point (141 atoms): 705 s on 16 vCPUs (Intel Xeon).", "r²SCAN+rVV10 single point, 3 runs (141 atoms): 1,561 to 1,919 s each on 8 vCPUs (Intel Xeon).", "rev-vdW-DF2 relaxation (141 atoms): 513 s on 8 vCPUs (Intel Xeon).", "rev-vdW-DF2 single point (141 atoms): 136 s on 16 vCPUs (AMD EPYC).", "vdW-DF2 relaxation (141 atoms): 718 s on 8 vCPUs (Intel Xeon).", "vdW-DF2 single point (141 atoms): 155 s on 16 vCPUs (AMD EPYC)."]}